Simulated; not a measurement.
{"formula": "Cu3VSe2S2", "space_group": "Cmm2", "property": "Seebeck coefficient against doping and temperature", "of": {"carriers": "holes"}, "method": {"name": "Boltzmann equation at a constant relaxation time, on r²SCAN's bands with spin–orbit coupling", "program": "The DFT code and BoltzTraP2 26.3.1", "known_error": "In our only tests with gaps over 1 eV in r²SCAN, on three oxides and TiCoSb, whose gaps reach 2.2 eV, it fell short of all 14 measured coefficients, typically by a third."}, "notes": ["BoltzTraP2 interpolated the bands from 216 k-points that symmetry leaves distinct, and misses further points near the edges by about 1 meV.", "Each mass is that of one parabolic band with as many holes and the same conductivity or Seebeck coefficient. Those are of the holes alone, and count the undoped crystal's own among them.", "The values without an axis are for grains of all orientations side by side.", "While one sign of carrier conducts, the coefficient depends on how the relaxation time changes with energy, and not on its length. The second set of values has scattering in proportion to the density of states, which in doped crystals missed measurements by more, nearly always falling short, and sometimes had the wrong sign.", "Doping only moves the Fermi level in the static crystal's bands, which is crude at 10²¹ per cm³. Phonon drag and polarons are left out, and whether the crystal can be so doped or so heated isn't calculated.", "The remaining notes are on the crystal's structure and ground state.", "r²SCAN puts Cu's and Ag's filled d levels too high, so such a compound's gap is typically 0.6 to 1.1 eV too narrow, and can close."], "caution": "Some of these results are doubtful; see the notes after them.", "values": {"net_doping_per_cm3": [1e+18, 1e+19, 1e+20, 1e+21], "seebeck_coefficient_microvolt_per_K": {"300 K": [528, 337, 182, 70], "600 K": [669, 472, 282, 120], "900 K": [578, 528, 336, 154]}, "seebeck_coefficient_with_scattering_by_density_of_states_microvolt_per_K": {"300 K": [404, 215, 84, 31], "600 K": [549, 353, 178, 66], "900 K": [569, 433, 245, 94]}, "seebeck_coefficient_by_axis_microvolt_per_K": {"a": {"300 K": [520, 329, 174, 69], "600 K": [661, 464, 276, 117], "900 K": [568, 523, 331, 151]}, "b": {"300 K": [539, 348, 188, 70], "600 K": [674, 477, 286, 120], "900 K": [585, 531, 338, 154]}, "c": {"300 K": [526, 336, 184, 72], "600 K": [672, 475, 286, 122], "900 K": [581, 531, 339, 156]}}, "conductivity_over_relaxation_time_1e18_per_ohm_m_s": {"300 K": [0.033, 0.32, 3.1, 29], "600 K": [0.03, 0.3, 2.9, 27], "900 K": [0.045, 0.27, 2.6, 24]}, "conductivity_over_relaxation_time_by_axis_1e18_per_ohm_m_s": {"a": {"300 K": [0.036, 0.36, 3.3, 28], "600 K": [0.031, 0.31, 3.0, 27], "900 K": [0.045, 0.27, 2.7, 24]}, "b": {"300 K": [0.032, 0.31, 3.2, 31], "600 K": [0.031, 0.31, 3.1, 29], "900 K": [0.047, 0.29, 2.8, 26]}, "c": {"300 K": [0.03, 0.3, 2.8, 27], "600 K": [0.028, 0.28, 2.7, 26], "900 K": [0.042, 0.25, 2.5, 23]}}, "undoped_seebeck_coefficient_microvolt_per_K": {"600 K": 557, "900 K": 452}, "undoped_seebeck_coefficient_with_scattering_by_density_of_states_microvolt_per_K": {"600 K": 817, "900 K": 572}, "undoped_seebeck_coefficient_by_axis_microvolt_per_K": {"a": {"600 K": 545, "900 K": 436}, "b": {"600 K": 573, "900 K": 466}, "c": {"600 K": 554, "900 K": 455}}, "undoped_conductivity_over_relaxation_time_1e18_per_ohm_m_s": {"600 K": 0.00054, "900 K": 0.03}, "undoped_conductivity_over_relaxation_time_by_axis_1e18_per_ohm_m_s": {"a": {"600 K": 0.00056, "900 K": 0.031}, "b": {"600 K": 0.00055, "900 K": 0.032}, "c": {"600 K": 0.0005, "900 K": 0.028}}, "undoped_carriers_of_each_sign_per_cm3": {"600 K": 1.4e+16, "900 K": 9.2e+17}, "fermi_level_below_the_valence_band_top_eV": {"300 K": [-0.08, -0.02, 0.06, 0.2], "600 K": [-0.24, -0.12, 0.01, 0.18], "900 K": [-0.4, -0.25, -0.07, 0.15]}, "conductivity_mass_in_electron_masses": {"300 K": [0.86, 0.87, 0.91, 0.98], "600 K": [0.95, 0.95, 0.96, 1.0], "900 K": [1.1, 1.1, 1.1, 1.2]}, "seebeck_mass_in_electron_masses": {"300 K": [1.3, 1.4, 1.8, 2.4], "600 K": [1.9, 2.0, 2.1, 2.2], "900 K": [2.1, 2.1, 2.1, 2.1]}, "highest_power_factor_over_relaxation_time_1e10_W_per_m_K2_s": {"300 K": 15, "600 K": 40, "900 K": 57}, "doping_at_that_power_factor_per_cm3": {"300 K": 6e+20, "600 K": 7e+20, "900 K": 9e+20}, "seebeck_coefficient_at_that_power_factor_microvolt_per_K": {"300 K": 88, "600 K": 140, "900 K": 165}, "with_a_coefficient_of_at_least_100_microvolt_per_K": {"highest_power_factor_over_relaxation_time_1e10_W_per_m_K2_s": {"300 K": 15}, "doping_at_that_power_factor_per_cm3": {"300 K": 5e+20}, "seebeck_coefficient_at_that_power_factor_microvolt_per_K": {"300 K": 100}}, "gap_of_these_bands_eV": 1.02}, "structure": {"cell": {"a": 7.615, "b": 7.886, "c": 5.475}, "sites": [["Cu", "2a", 0, 0, 0], ["Cu", "4c", 0.25, 0.25, 0.4821], ["V", "2a", 0, 0, 0.4928], ["Se", "4d", 0.2524, 0, 0.7372], ["S", "4e", 0, 0.2274, 0.258]], "relaxed_in": "r²SCAN", "starting_structure": "a calculated one from the Materials Project"}, "ground_state": {"method": "r²SCAN", "program": "dft", "energy_above_hull_meV_per_atom": 0, "magnetic_order": "none"}, "notes_on_the_results": {"notes": ["The undoped crystal's own electrons and holes change the coefficient by 10 μV/K or more up to 10¹⁸ per cm³ at 900 K, and the second set's often at heavier doping and lower temperature too. Those values hang on the gap, and on giving electrons and holes the same relaxation time. r²SCAN usually makes a gap too narrow. HSE06 gives these bands a gap of 1.77 eV.", "The bands have a gap of 1.02 eV, against a gap of 1.04 eV without spin–orbit coupling.", "Within 0.3 eV of their top, the valence bands have maxima at the zone-boundary point k = (0, 1, 0.5) (one valley), at the zone-boundary point k = (0, 1, 0.5) (one valley, 0.05 eV lower) and at the zone-boundary point k = (0, 1, 0.5) (one valley, 0.09 eV lower). Here k is in the reciprocal axes of the conventional cell. Valleys with a barrier of under 15 meV between them count as one.", "The undoped values hang on the gap, and the coefficient above all on the assumption that electrons and holes have the same relaxation time. At 600 K they hold only for a perfect crystal, since a real one's defects can outnumber so few carriers. At 600 K the coefficient can be tens of μV/K off, since the sums count no state over 18 kT from the Fermi level. At 300 K the gap is too wide for the sums to give them.", "The highest power factor is sought among the dopings of 10¹⁷ to 10²¹ per cm³ that give the coefficient the carriers' own sign, and leave the Fermi level within 0.5 eV of the gap. At 300 K its coefficient is under 100 μV/K in size, so the carriers' own conduction of heat would leave a poor thermoelectric."]}, "run_times": {"this_property": ["r²SCAN+SOC single point with band energies, 3 runs (8 atoms, 54 k-points): from 15 s (bands at 48 k-points) to 48 s (bands at 171 k-points) on 16 vCPUs, summing to 1.8 min.", "BoltzTraP2, band interpolation and Boltzmann transport (8 atoms, 16 bands, 216 irreducible k-points): 10 s on 4 vCPUs (AMD EPYC).", "BoltzTraP2, band interpolation and search for valleys (8 atoms, 16 bands, 216 irreducible k-points): 5 s on 4 vCPUs (AMD EPYC).", "Together these used 30 vCPU-minutes."]}}